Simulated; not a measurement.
{"formula": "RbMgVO4", "space_group": "F-43m", "property": "relaxed structure and formation energy", "method": {"name": "r²SCAN", "program": "dft", "known_error": "On oxides and halides in our tests, it missed measured formation enthalpies by 0.07 eV per atom and volumes by 1% on average. Its competing phases and elements may have used any of our builds. Put on one zero, their energies agreed within 0.13 meV per atom in nine of ten, but about one magnetic run in fifty ended in another state."}, "notes": ["A learned potential took the relaxation's first steps, and DFT finished it. No distortion of lower symmetry was looked for, except any that an order of spins or orbitals brings, so the crystal may be unstable against one.", "The hull is built from a list of measured and predicted phases of these elements, in the same method. Most of those were relaxed by a learned potential and then loosely by DFT, which in a few left the potential's cell as it was.", "In our tests the cohesive energies of 22 transition metals missed by 0.4 eV per atom on average, and a compound carries its elements' errors in proportion.", "The formation energy is relative to bcc Rb, hcp Mg, bcc V and O₂ molecules.", "Our list of phases has no other structure of this formula, so none was compared.", "In a chromate or an alkali metal's vanadate, the gap in r²SCAN can be too wide, as four were by 15 to 23% in our tests."], "structure": {"cell": {"a": 8.326}, "sites": [["Rb", "4a", 0, 0, 0], ["Mg", "4c", 0.25, 0.25, 0.25], ["V", "4b", 0.5, 0.5, 0.5], ["O", "16e", 0.382, 0.382, 0.382]], "relaxed_in": "r²SCAN", "before_relaxation": {"source": "a calculated one from the Alexandria database", "space_group": "F-43m", "cell": {"a": 8.455}, "sites": [["Rb", "4a", 0, 0, 0], ["Mg", "4c", 0.25, 0.25, 0.25], ["V", "4b", 0.5, 0.5, 0.5], ["O", "16e", 0.3815, 0.3815, 0.3815]]}}, "values": {"formation_energy_eV_per_atom": -2.633, "energy_above_hull_meV_per_atom": 52, "cohesive_energy_eV_per_atom": 5.27, "band_gap_eV": 4.09, "gap_is_direct": false, "least_direct_gap_eV": 4.27, "density_g_per_cm3": 2.59, "volume_Å3_per_atom": 20.61, "magnetic_order": "none", "dimensions_of_bonding": 3, "is_polar": false, "nearest_neighbours_Å": {"V–O": 1.7, "Mg–O": 1.9, "Rb–O": 3.47}, "neighbours": {"Rb": "12 O at 3.47 Å", "Mg": "4 O at 1.90 Å [MgO₄ tetrahedron]", "V": "4 O at 1.70 Å [VO₄ tetrahedron]", "O": "1 V at 1.70 Å, 1 Mg at 1.90 Å and 3 Rb at 3.47 Å"}, "shortest_distances_of_other_pairs_Å": {"Rb–Mg": 3.61, "Mg–V": 3.61}, "lowest_mixture_of_other_formulas": [{"formula": "Rb2MgV2O7", "space_group": "P4_2/mnm", "share_of_atoms": 0.857, "formation_energy_eV_per_atom": -2.637, "structure_is_by_analogy": true}, {"formula": "MgO", "space_group": "Fm-3m", "share_of_atoms": 0.143, "formation_energy_eV_per_atom": -2.973, "structure_is_from": "the Materials Project"}], "energy_above_that_mixture_meV_per_atom": 52}, "notes_on_the_results": {"notes": ["Through its 4 O, Mg shares corners with 4 V. Through its 4 O, V shares corners with 4 Mg. That count leaves out Rb.", "No moments survive from a start with parallel spins.", "The band gap is indirect, from L to X. The least direct gap lies at Γ."]}, "run_times": {"relaxation_and_ground_state": ["The learned potential PET-OMat, first guess at the structure, which DFT may not use (7 atoms): 9 s on 4 vCPUs (Intel Xeon).", "r²SCAN single point, 2 runs (7 atoms): 8 s (7×7×7 k-mesh) and 9 s (4×4×4 k-mesh, spin-polarised) on 4 vCPUs (Intel Xeon).", "r²SCAN relaxation (7 atoms, 4×4×4 k-mesh, 5 steps): 8 s on 4 vCPUs (Intel Xeon).", "r²SCAN single point with band energies, 3 runs (7 atoms, 4×4×4 k-mesh): from 8 s (bands at 21 k-points) to 11 s (bands at 34 k-points) on 4 vCPUs (Intel Xeon), summing to 28 s.", "Together these used 4.1 vCPU-minutes."]}}